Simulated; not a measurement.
{"formula": "Rb2PuO2Cl4", "space_group": "C2/m", "property": "Bader charges", "method": {"name": "r²SCAN+U (U = 1 eV on Pu), with Bader's analysis of the density", "program": "our DFT code", "known_error": "In our tests on over 100 crystals, our DFT code's and VASP's mean charges of an element differed by 0.01 e in the median, and by about 0.3 e at most, in perchlorates, where our DFT code's match a calculation with all the electrons."}, "notes": ["A Bader charge is not an oxidation state: in a salt it's usually smaller, and in an alloy it also counts how the atoms share the space.", "Our own script averages the atoms' charges, and gives any maximum of the density on a bond between two like atoms of a non-metal or metalloid to those atoms.", "The values leave out spin–orbit coupling.", "The remaining notes are on the crystal's structure and ground state.", "r²SCAN+U can choose the wrong magnetic order, or give one to a crystal that really has none."], "caution": "The crystal's structure or ground state is in some doubt; see the notes after the results.", "values": {"mean_charges_e": {"Rb": 0.89, "Pu": 2.6, "O": -0.77, "Cl": -0.71}, "mean_basin_volumes_Å3": {"Rb": 28.6, "Pu": 15.8, "O": 18.9, "Cl": 33.6}}, "structure": {"cell": {"a": 11.521, "b": 7.61, "c": 5.606, "beta": 94.4}, "sites": [["Rb", "4i", 0.3457, 0, 0.711], ["Pu", "2a", 0, 0, 0], ["O", "4i", 0.1102, 0, 0.2288], ["Cl", "8j", 0.1095, 0.2564, 0.7769]], "relaxed_in": "r²SCAN+U (U = 1 eV on Pu)", "starting_structure": "a measured one from the Crystallography Open Database"}, "ground_state": {"method": "r²SCAN+U", "program": "our DFT code", "energy_above_hull_meV_per_atom": 0, "magnetic_order": "ferromagnetic", "kind_of_order_is_decided_in_this_method": false}, "notes_on_the_results": {"notes": ["The remaining notes are on the crystal's structure and ground state.", "The ground state's moments on plutonium are the spins alone, without the orbital moments that spin–orbit coupling brings. The real moments on plutonium, and their order, may be quite different, or they may vanish.", "The magnetic order is undecided, since the lowest states are too close to rank with confidence.", "The gap depends on the order: in r²SCAN+U and on the same k-points, another state, with opposed spins and no net moment, has a gap that is 0.08 eV wider."]}, "run_times": {"this_property": ["Our DFT code, r²SCAN+U single point with Bader charges (9 atoms, 192 k-points, spin-polarised): 25 s on 16 vCPUs (AMD EPYC)."]}}